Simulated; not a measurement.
{"formula": "Na4HgF7", "space_group": "Cm", "property": "relaxed structure and formation energy", "method": {"name": "r²SCAN", "program": "dft", "known_error": "On oxides and halides in our tests, it missed measured formation enthalpies by 0.07 eV per atom and volumes by 1% on average. Its competing phases and elements may have used any of our builds. Put on one zero, their energies agreed within 0.13 meV per atom in nine of ten, but about one magnetic run in fifty ended in another state."}, "notes": ["A learned potential took the relaxation's first steps, and DFT finished it. No distortion of lower symmetry was looked for, except any that an order of spins or orbitals brings, so the crystal may be unstable against one.", "The values with spin–orbit coupling rest on a further run, with no atom moved and the spins started along c. All the others leave it out.", "The hull is built from a list of measured and predicted phases of these elements, in the same method. Most of those were relaxed by a learned potential and then loosely by DFT, which in a few left the potential's cell as it was.", "The states at the Fermi level are averaged over about 0.1 eV.", "A label such as Na1 counts that element's sites, in the structure's order.", "The formation energy is relative to bcc Na, solid Hg and F₂ molecules.", "Our list of phases has no other structure of this formula, so none was compared.", "Without a U, r²SCAN can turn an insulating oxide or halide with moments into a metal.", "r²SCAN can give a metal moments that are too large, or that the real one lacks, and can choose the wrong order."], "values": {"formation_energy_eV_per_atom": -2.332, "energy_above_hull_meV_per_atom": 98, "cohesive_energy_eV_per_atom": 3.24, "band_gap_eV": 0.0, "states_at_fermi_level_per_eV_per_atom": 0.55, "unenhanced_sommerfeld_coefficient_mJ_per_K2_per_mol_of_atoms": 1.3, "density_g_per_cm3": 4.32, "volume_Å3_per_atom": 13.64, "magnetic_order": "ferromagnetic", "kind_of_order_is_decided_in_this_method": true, "net_moment_μB_per_formula_unit": 1.0, "formation_energy_with_spin_orbit_eV_per_atom": -2.333, "band_gap_with_spin_orbit_eV": 0.0, "states_at_fermi_level_with_spin_orbit_per_eV_per_atom": 0.54, "dimensions_of_bonding": 3, "is_polar": true, "nearest_neighbours_Å": {"Hg–F": 2.07, "Na–F": 2.12}, "neighbours": {"Na1 and Na2": "6 F at 2.12 to 2.36 Å [NaF₆ octahedron, uneven bonds, angles 77 to 109°]", "Na3": "7 F (5 at 2.24 to 2.33 and 2 at 2.80 Å)", "Na4": "7 F (5 at 2.25 to 2.35 and 2 at 2.86 Å) [1 more F at 3.14 Å]", "Hg": "6 F at 2.07 to 2.32 Å", "F1": "1 Hg at 2.07 Å and 3 Na (2 at 2.35 and 1 at 2.36 Å)", "F2": "2 Hg at 2.30 Å and 3 Na (1 at 2.30 and 2 at 2.86 Å)", "F3": "5 Na (2 at 2.25 and 3 at 2.31 Å)", "F4": "2 Hg at 2.32 Å and 2 Na at 2.35 Å", "F5": "5 Na (2 at 2.31, 1 at 2.32 and 2 at 2.33 Å)", "F6": "1 Hg at 2.09 Å and 4 Na (2 at 2.33 and 2 at 2.80 Å)", "F7": "4 Na (1 at 2.12, 1 at 2.22 and 2 at 2.24 Å)"}, "shortest_distances_of_other_pairs_Å": {"Na–Na": 3.16, "Hg–Hg": 3.28, "Na–Hg": 3.3}, "lowest_mixture_of_other_formulas": [{"formula": "NaF", "space_group": "Fm-3m", "share_of_atoms": 0.5, "formation_energy_eV_per_atom": -2.951, "structure_is_from": "the Materials Project"}, {"formula": "NaHgF4", "space_group": "I4/mcm", "share_of_atoms": 0.5, "formation_energy_eV_per_atom": -1.907, "structure_is_by_analogy": true}], "energy_above_that_mixture_meV_per_atom": 98}, "structure": {"cell": {"a": 10.986, "b": 3.28, "c": 9.543, "beta": 107.88}, "sites": [["Na", "2a", 0, 0, 0], ["Na", "2a", 0.1167, 0, 0.397], ["Na", "2a", 0.3064, 0, 0.1535], ["Na", "2a", 0.7038, 0, 0.8313], ["Hg", "2a", 0.9004, 0, 0.5717], ["F", "2a", 0.043, 0, 0.7723], ["F", "2a", 0.2732, 0, 0.6222], ["F", "2a", 0.3449, 0, 0.9289], ["F", "2a", 0.5217, 0, 0.5057], ["F", "2a", 0.6551, 0, 0.0516], ["F", "2a", 0.7578, 0, 0.3682], ["F", "2a", 0.9521, 0, 0.2094]], "relaxed_in": "r²SCAN", "before_relaxation": {"source": "a calculated one from the Alexandria database", "space_group": "Cm", "cell": {"a": 11.214, "b": 3.349, "c": 9.818, "beta": 108.33}, "sites": [["Na", "2a", 0, 0, 0], ["Na", "2a", 0.1137, 0, 0.4007], ["Na", "2a", 0.306, 0, 0.1612], ["Na", "2a", 0.6998, 0, 0.8327], ["Hg", "2a", 0.8971, 0, 0.5737], ["F", "2a", 0.0425, 0, 0.7761], ["F", "2a", 0.2714, 0, 0.6264], ["F", "2a", 0.3427, 0, 0.9337], ["F", "2a", 0.514, 0, 0.502], ["F", "2a", 0.6549, 0, 0.0538], ["F", "2a", 0.7519, 0, 0.3678], ["F", "2a", 0.9524, 0, 0.2065]]}}, "notes_on_the_results": {"notes": ["Through its 6 to 7 F, each Na shares faces with 0 to 2 Na, edges with 3 to 8 Na and 0 to 3 Hg, and corners with 4 to 7 Na and 1 to 4 Hg. Through its 6 F, Hg shares edges with 4 Na and 2 Hg, and corners with 9 Na.", "Any gap is under 0.05 eV. Its Fermi level lies about 0.2 eV below a gap of about 3.3 eV, with 1 hole between them for every 12 atoms."]}, "run_times": {"relaxation_and_ground_state": ["The learned potential PET-MAD, first guess at the structure, which DFT may not use (12 atoms): 12 s on 4 vCPUs (AMD EPYC).", "r²SCAN single point, 6 runs (12 atoms): from 21 s (120 k-points, light settings) to 33 s (144 k-points, spin-polarised, light settings) on 4 vCPUs (Intel Xeon), summing to 2.8 min.", "r²SCAN single point, 10 runs (spin-polarised): from 7 s (24 atoms, 60 k-points, light settings) to 77 s (24 atoms, 320 k-points) on 16 vCPUs, summing to 5.7 min.", "r²SCAN relaxation (12 atoms, 225 k-points, spin-polarised, 7 steps): 17 s on 16 vCPUs (AMD EPYC).", "r²SCAN single point with band energies, 2 runs (12 atoms, 640 k-points, spin-polarised): 38 s (bands at 12 k-points) and 89 s (bands at 389 k-points) on 16 vCPUs (Intel Xeon).", "r²SCAN single point with density of states (12 atoms, 135 k-points, 1,080-point k-mesh for the density of states, spin-polarised): 36 s on 16 vCPUs (Intel Xeon).", "r²SCAN+SOC single point with density of states (12 atoms, 135 k-points, 1,080-point k-mesh for the density of states): 75 s on 16 vCPUs (Intel Xeon).", "Together these used 2.9 vCPU-hours."]}}